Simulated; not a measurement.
{"property": "core-level binding energies and their shifts (XPS)", "surface": "Si₀.₅Ge₀.₅(100)-(2×1), with one Cl on each dimer atom", "species": "ClF3 (chlorine trifluoride), after a reaction on the surface. It is split into Cl (bonded to the surface's Si) and 3 × F (bonded to the surface's Si). Within the adsorbate 3 Cl–F bonds opened. Within the slab 2 Si–Si bonds opened.", "structure_from": "r²SCAN+rVV10 in our DFT code relaxed it, after a search with a learned potential. That search was for the whole adsorbate and met this product on the way, so other products may lie lower, and the barrier to it wasn't calculated. In that functional it lies at -10.65 eV from the clean slab and the free adsorbate.", "series": ["Core levels of the products of the adsorption of fluorinating gases on Si₀.₅Ge₀.₅(100)-(2×1), with one Cl on each dimer atom, changing the gas", "Core levels of the products of the adsorption of the compounds MF3 on Si₀.₅Ge₀.₅(100)-(2×1), with one Cl on each dimer atom, changing the central atom M", "Core levels of the products of the adsorption of ClF3 on the Cl-ended (100) faces of Si and Ge, changing the share of Ge", "Core levels of the products of the adsorption of ClF3 on Si₀.₅Ge₀.₅(100), changing how the surface is ended"], "slab": "The slab was cut from the bulk crystal, with 7 atomic layers and an H-capped back. The lowest 2 layers and their H are held. Here its cell has 28 Si, 28 Ge, 16 H, 9 Cl and 3 F in all, on 1.22 nm², which makes 0.82 of the added species per nm². The alloy is one random arrangement, with each layer half Ge and every dimer Si–Ge, whereas Ge gathers at a real face.", "definition": "A binding energy is the energy that takes one electron out of that atom's core shell, with the other electrons relaxed and the nuclei held, as in the main line of an X-ray photoelectron spectrum (XPS). It counts from the clean face's vacuum level, with the substrate's own lines held where they are on the clean face, as spectra are aligned in practice. A measured spectrum counts from the sample's Fermi level, and so lies several eV lower, so it's the distances between the lines here, the substrate's included, that compare with one. A shift is this line less the other, so that a positive one is a higher binding energy. Its initial-state part is the change in the depth of the shell's Kohn–Sham level without a hole, and its final-state part is the rest, which is negative where the hole is better screened. Satellites, multiplets and vibrations are left out.", "method": "Plane-wave PAW DFT in VASP 6.6.1, in r²SCAN, HSE06 and PBEsol, all on that one structure, with a cutoff of 450 eV, real-space projectors, Gaussian smearing of 0.05 eV, a shifted 2×2 mesh, and the Coulomb kernel cut off across the vacuum. The PAW files are Si_GW, Ge_d, H, Cl_GW and F. Each energy is the difference of two self-consistent total energies, with and without the hole (ΔSCF). The hole is spherical and has no spin, and the rest of the core is frozen. The runs have no spin. The electron leaves the slab. Our own classical correction turns the thin slab, with a hole in every cell, into a thick solid with one hole. It treats the hole as a charge in a layered dielectric (after Komsa and Pasquarello, Phys. Rev. Lett. 110, 095505, 2013), whose permittivity is the slab's own answer to a field in r²SCAN. With a hole the bands' fillings are held, with few or no empty bands, so VASP's warnings of too few bands and of their order are expected. The energy is minimised until a step gains under 3 meV, or for at most 16 steps (twice, if those still gain over 30), in PBEsol from the ground state's orbitals, and then in each other functional from the last one's. That aims at the state which grows out of the ground state, though where the hole pulls an empty level down, electrons can drift into it. Ge's 3d shell is in the valence, so a hole in its 3p shell stands in for one in 3d. HSE06 took one point of that mesh, plus r²SCAN's change from there to the whole mesh. Charges are Bader's, from critic2, and count the hole's own. They're only a rough guide to a shift, since a hole makes its atom's basin swell, and the border between two atoms of one element moves easily. So a species' gain of Bader electrons overstates what the hole draws from the slab, most of all where its atom is bonded to the surface. A bond here is a distance within about 0.4 Å of the sum of two covalent radii.", "scale": "The calculation gives only differences, so each functional is made to match one measured line of each element, which no shift depends on: Cl 2p3/2 at 207.39 eV in HCl gas (as given by Beach, 1985); F 1s at 694.31 eV in HF gas (as given by Beach, 1985); Si 2p3/2 at 107.1 eV in SiH4 gas (our estimate from the 107.3 eV that Ozaki et al., 2016 give for Si 2p, which we take for the doublet's centre); Ge 3d5/2 at 36.85 eV in GeH4 gas (our estimate from the unresolved doublet's 36.9 eV in Perry and Jolly, 1973, on a later calibration).", "known_errors": "Our lab check was on bare and ended faces of Si, Ge, diamond and SiC, small organic molecules on Si and Ge, and bare III–V faces. r²SCAN missed 31 measured shifts between two lines of one element in one sample by 0.12 eV on average, or 25% of their mean size (HSE06 by 0.12 eV and PBEsol by 0.14 eV), and by 0.6 at most, and had the right sign in 24 of the 25 of 0.2 eV or more. It missed 6 distances between lines of unlike elements by 0.17 eV on average, or 0.06% (HSE06 by 0.16 eV and PBEsol by 0.24 eV), and by 0.3 at most. In a change of those from one species or surface to another it missed by 0.23 eV, or 25% of the changes' mean size. That met our own marks. On the molecules by which we chose the PAW files, r²SCAN's shifts differed on average from those of all-electron PySCF, whose whole core relaxes, by 0.09 eV for Cl (3%; 7 molecules; 0.03 eV in the final-state part alone), 0.03 eV for F (3%; 8 molecules; 0.01 eV in the final-state part alone), 0.18 eV for Si (7%; 6 molecules; 0.11 eV in the final-state part alone) and 0.04 eV for Ge (1%; 5 molecules; 0.10 eV in the final-state part alone). In tests on a few insulators and semiconductors, a line moved by 0.03 eV on average and 0.16 at most with the holes twice as far apart, at the same coverage (21 holes, in PBEsol); by 0.03 eV on average and 0.10 at most with a thicker slab (9 holes, in PBEsol); by 0.01 eV on average and 0.08 at most with a finer k-mesh (15 holes, in PBEsol); by 0.03 eV on average and 0.13 at most with a cutoff of 600 eV and exact projectors (9 holes, in r²SCAN). Between our thin slabs of one compound, the distance of the substrate's own lines from each other varies by up to about 0.4 eV (0.7 in SrTiO₃). No shift of a surface species from a free molecule was checked against measurements, and such a one also has the error of the face's vacuum level. The lines are for this coverage, and include the field of the species in the other cells. In three PBEsol tests outside metals, a quarter of the coverage moved a line by 0.14 to 0.37 eV, or 14 to 27% of the species' change to the vacuum level. A line also depends on its structure: bonds 0.02 Å shorter moved one molecule's Hf 4f by 0.22 eV.", "substrate": {"about": "Its own lines are of a hole on one atom near the clean slab's middle, which is only 6 Å under its outermost atoms, moved by their initial-state shifts to the mean of that element's atoms there.", "binding_energy_eV": {"Si 2p3/2": {"r²SCAN": 105.31, "HSE06": 105.43, "PBEsol": 105.36}, "Ge 3d5/2": {"r²SCAN": 34.98, "HSE06": 35.11, "PBEsol": 34.96}}, "standard_deviation_of_those_atoms'_levels_in_r²SCAN_eV": {"Si": 0.14, "Ge": 0.1}, "electronic_permittivity_in_the_slab's_middle_in_r²SCAN": 12.4, "change_of_the_vacuum_level_from_the_clean_face's_in_r²SCAN_eV": -0.11}, "lines": [{"line": "Cl 2p3/2", "atom": "Cl1", "which_is": "Cl, bonded to Si of the surface", "atoms_like_it_with_itself": 1, "bond_lengths_ang": {"surface Si": [2.02]}, "height_over_the_clean_face's_outermost_heavy_atom_ang": 0.6, "binding_energy_eV": {"r²SCAN": 205.39, "HSE06": 205.38, "PBEsol": 205.29}, "shifts": [{"from": "free ClF3's Cl bonded to 3 F", "eV": {"r²SCAN": -7.4, "HSE06": -7.73, "PBEsol": -7.29}, "initial-state_part_in_r²SCAN_eV": -5.1, "final-state_part_in_r²SCAN_eV": -2.3}], "in_r²SCAN": {"bader_charge_without_and_with_the_hole_e": [-0.72, 0.01], "species'_gain_of_bader_electrons_with_the_hole": 0.26, "correction_for_the_hole's_images_already_included_eV": 2.83}}, {"line": "F 1s", "atom": "F2", "which_is": "F, bonded to Si of the surface", "atoms_like_it_with_itself": 3, "bond_lengths_ang": {"surface Si": [1.59]}, "height_over_the_clean_face's_outermost_heavy_atom_ang": -0.3, "binding_energy_eV": {"r²SCAN": 691.9, "HSE06": 691.81, "PBEsol": 691.75}, "shifts": [{"from": "free ClF3's F bonded to Cl (the mean of 3 such atoms, at 693.16 eV in r²SCAN, which lie from 692.35 to 694.77)", "eV": {"r²SCAN": -1.26, "HSE06": -1.3, "PBEsol": -1.43}, "initial-state_part_in_r²SCAN_eV": -0.11, "final-state_part_in_r²SCAN_eV": -1.15}], "in_r²SCAN": {"bader_charge_without_and_with_the_hole_e": [-0.85, -0.05], "species'_gain_of_bader_electrons_with_the_hole": 0.17, "range_of_the_like_atoms'_initial-state_shifts_from_this_one_eV": [-0.33, 0.04], "correction_for_the_hole's_images_already_included_eV": 2.71}}, {"line": "Si 2p3/2", "atom": "Si3", "which_is": "surface Si bonded to Cl and Ge, and to F and Cl of the species", "atoms_like_it_with_itself": 1, "bond_lengths_ang": {"Cl": [2.02], "Ge": [2.4], "species F": [1.59], "species Cl": [2.02]}, "height_over_the_clean_face's_outermost_heavy_atom_ang": 0.1, "binding_energy_eV": {"r²SCAN": 108.16, "HSE06": 108.26, "PBEsol": 107.93}, "shifts": [{"from": "the substrate's own line", "eV": {"r²SCAN": 2.85, "HSE06": 2.83, "PBEsol": 2.57}, "initial-state_part_in_r²SCAN_eV": 1.62, "final-state_part_in_r²SCAN_eV": 1.23}], "in_r²SCAN": {"bader_charge_without_and_with_the_hole_e": [2.4, 1.93], "correction_for_the_hole's_images_already_included_eV": 2.73}}, {"line": "Si 2p3/2", "atom": "Si4", "which_is": "surface Si bonded to 3 Ge, and to F of the species", "atoms_like_it_with_itself": 1, "bond_lengths_ang": {"Ge": [2.35, 2.38, 2.4], "species F": [1.61]}, "height_over_the_clean_face's_outermost_heavy_atom_ang": -3.3, "binding_energy_eV": {"r²SCAN": 106.31, "HSE06": 106.43, "PBEsol": 106.25}, "shifts": [{"from": "the substrate's own line", "eV": {"r²SCAN": 1.0, "HSE06": 0.99, "PBEsol": 0.89}, "initial-state_part_in_r²SCAN_eV": 0.68, "final-state_part_in_r²SCAN_eV": 0.32}], "in_r²SCAN": {"bader_charge_without_and_with_the_hole_e": [1.14, 0.4], "correction_for_the_hole's_images_already_included_eV": 2.37}}, {"line": "Si 2p3/2", "atom": "Si5", "which_is": "surface Si bonded to 2 Si and Ge, and to F of the species", "atoms_like_it_with_itself": 1, "bond_lengths_ang": {"Si": [2.35, 2.42], "Ge": [2.39], "species F": [1.6]}, "height_over_the_clean_face's_outermost_heavy_atom_ang": -3.3, "binding_energy_eV": {"r²SCAN": 106.31, "HSE06": 106.45, "PBEsol": 106.25}, "shifts": [{"from": "the substrate's own line", "eV": {"r²SCAN": 1.0, "HSE06": 1.01, "PBEsol": 0.89}, "initial-state_part_in_r²SCAN_eV": 0.62, "final-state_part_in_r²SCAN_eV": 0.38}], "in_r²SCAN": {"bader_charge_without_and_with_the_hole_e": [0.96, 0.0], "correction_for_the_hole's_images_already_included_eV": 2.37}}], "agreement_of_the_functionals": {"shifts_whose_sign_they_agree_on": 5, "shifts_whose_sign_they_disagree_on": 0, "their_mean_span": "0.23 eV, or 8% of the shifts' mean size"}, "clean_face's_top_atoms'_binding_energies_in_r²SCAN_eV": ["Cl bonded to Ge, 0.1 Å deep: 204.16", "Si bonded to Cl and 3 Ge, 2.0 Å deep: 106.12", "Cl bonded to Si, 0.1 Å deep: 204.76", "Si bonded to Cl, Si and 2 Ge, 2.1 Å deep: 106.08", "Si bonded to Cl, 2 Si and Ge, 2.1 Å deep: 106.07"], "structure": {"about": "In Å, with z along the outward normal. The atoms with lines are numbered, and the rest of the species and the slab's nearest atoms follow.", "cell_ang": [[11.067, 0.0, 0.0], [0.0, 11.067, 0.0], [0.0, 0.0, 23.0]], "atoms": ["Cl1 0.00 0.00 0.00", "F2 2.00 1.98 -0.86", "Si3 1.90 0.44 -0.53", "Si4 -1.29 0.36 -3.92", "Si5 1.51 3.54 -3.90", "F -0.14 0.94 -2.95", "F 0.42 3.24 -2.76", "Cl 3.11 0.02 1.04", "Ge 0.03 -0.85 -5.45", "Si 0.15 4.82 -5.33", "Ge -2.27 -1.41 -2.68", "Ge 3.43 4.24 -2.64", "Ge -2.62 1.92 -5.16", "Ge 2.69 -0.67 -2.51", "Si 2.69 1.93 -5.25", "Cl 2.91 4.91 -0.65", "Cl -3.09 -0.84 -0.76", "Cl 4.04 -2.12 -1.59", "Ge 1.32 -2.17 -3.86", "Cl 5.58 1.94 -0.71", "Si 5.08 2.43 -2.64"]}, "run_times": ["the ground state of a slab in VASP, in PBEsol and then r²SCAN, with its answer to a field (84 atoms): 617 s on 16 vCPUs (AMD EPYC).", "the ground state of a slab in VASP, in PBEsol and then r²SCAN and then HSE06 (84 atoms): 1,206 s on 16 vCPUs (Intel Xeon).", "a core hole of a slab in VASP, in PBEsol and then r²SCAN, 5 runs (84 atoms): 385 to 777 s each on 16 vCPUs (AMD EPYC, Intel Xeon).", "a core hole of a slab in VASP, in PBEsol and then r²SCAN and then HSE06, 5 runs (84 atoms): 885 to 1,462 s each on 16 vCPUs (AMD EPYC)."]}